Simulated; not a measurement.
{"title": "First ligand exchange, on chlorinated α-Al₂O₃(0001), with 5.1 terminal Cl and 5.1 bridging OH per nm²: Ta(NMe₂)₅ binds at O–H and loses NMe₂ as HNMe₂", "sort": "first ligand exchange", "process": "Steps of this sort occur in a precursor's half-cycle of atomic layer deposition. These molecules and this surface are one of many combinations that were calculated for comparison, and need not be a working process.", "equation": "O–H* + Ta(NMe₂)₅ → O–Ta(NMe₂)₄* + HNMe₂", "notation": "A star marks what is bound to the surface. NMe₂ is dimethylamido.", "surface": "chlorinated α-Al₂O₃(0001), with 5.1 terminal Cl and 5.1 bridging OH per nm²", "molecules": ["Ta(NMe₂)₅, pentakis(dimethylamido)tantalum (PDMAT)", "HNMe₂, dimethylamine"], "series": [{"series": "on several surfaces: Ta(NMe₂)₅ binds at X–H and loses NMe₂ as HNMe₂", "what_changes": "the surface", "here": "chlorinated α-Al₂O₃(0001), with 5.1 terminal Cl and 5.1 bridging OH per nm²"}], "method": {"slab": "The slab was cut from the bulk crystal, with 4 Al–O₃–Al layers, of which the lowest is held. One HCl was split at each outer Al. Its back has the same ending, which is held too. The cell has r²SCAN+rVV10's own lattice constants. For this record DFT relaxed all but the 49 held atoms of the slab's 168 (Al₅₆H₁₄O₈₄Cl₁₄), in a periodic cell of 12.58 by 12.58 Å at 120° (1.37 nm²) that is 32.5 Å high.", "dft": "Plane-wave PAW DFT in our DFT code, with a cutoff of 540 eV (around which the plane waves fade out), the Γ point alone, Gaussian smearing of 0.01 eV and a dipole correction. Each gas is one molecule in a box, at the same cutoff. Structures were converged on r²SCAN+rVV10's own forces, to 0.03 eV/Å unless a doubt says otherwise, by our optimiser, in which a learned potential only chooses the next point. Each energy is then a single point with a search for lower electronic states, magnetic ones included. The values in HSE06-D3(BJ), rev-vdW-DF2, RPBE and ωB97M-V are such single points on r²SCAN+rVV10's structures, and not those methods' own minima or saddles. RPBE has no dispersion term, so can put a state that dispersion binds, as it does a large adsorbed molecule, far too high.", "search": "Paths were searched with the potential PET-MAD (PET-MAD-S 1.6, learned from r²SCAN without spin), with D3(BJ) added. From 12 choices of reacting atoms it relaxed 224 poses with the bonds half made, tried to climb from 32 of them to saddles, and drove the bonds from 20 other starts, and found 32 paths, repeats included. The choices were of these sorts: at an OH bonded to three Al, with that group's own hydrogen; at an O atom bonded to three Al, with the proton of a neighbour, an OH bonded to three Al; at an OH bonded to three Al, with that group's own hydrogen, from a start that also touches an O atom bonded to three Al. A second learned potential made 171 further searches for saddles and relaxed 200 poses of the adsorbed gas. The path that is given began as the second potential's proposal. 5 of the lowest paths were then tried in DFT. The record gives one that runs downhill from the gas if there is one, and otherwise the lowest, preferring those without side reactions. Each saddle has a negative curvature in DFT, and was followed down on both sides. A lower path, or another reaction altogether, may exist. Any barrier between the gas and the path's start wasn't searched for in DFT.", "zero_point_terms": "They are harmonic, from the vibrations of 20 atoms at and around the reacting bonds, with all the others held. Each is for r²SCAN+rVV10's own states, and needn't suit a method whose value is between others. None is given for a value whose free molecule isn't wholly among those atoms.", "warnings": "The optimiser's points go through the program's interface for dynamics, which can warn of a trajectory's energy whenever the search jumps to an unrelated structure. A real change of electronic state at a given structure shows against its single point, and is then listed as a doubt."}, "known_errors": ["This sort of step missed our check against measurements. Against 4 measured apparent activation energies, of silanes with silica's OH and of water with Al–CH₃, with zero-point terms added, r²SCAN+rVV10 was off by 0.27 eV on average (31% of their mean size), and too low in 2. On the same structures the error was 0.26 eV (30%) in HSE06-D3(BJ), 0.28 eV (33%) in rev-vdW-DF2, 0.48 eV (56%) in RPBE. Of 5 differences over 0.3 eV between those cases, r²SCAN+rVV10 had the right sign in 3, and was off by 0.45 eV (55%) on average. One reference was measured in supercritical CO₂, and one is our slope through two measured rates. No barrier of a metal precursor, or on a nitride, was checked. As a rough test of energies, one molecule's ligand exchanges in r²SCAN+rVV10 released this share of a whole cycle's measured heat, which includes the film's condensation: 72% for Al₂O₃.", "In 97 random steps of this kind, searched with one potential, a second search with twice the tries found a path more than 0.1 eV lower, or one with no barrier, in 16, where barriers averaged 0.9 eV. Three slower ones hadn't ended, and neither search can find a mechanism that wasn't among its routes.", "On our structures, mostly of non-metals, VASP's single points repeated 133 of r²SCAN+rVV10's barriers to 0.008 eV on average (1% of their mean size), and 159 reaction energies to 0.012 eV (1%). A finer k-mesh moved such values by under 0.01 eV on average (under 1%), and by 0.17 eV at most.", "Energies are electronic ones, extrapolated to no smearing, with no zero-point, thermal or entropy terms and no spin–orbit coupling. They hold for this slab and coverage, and the slab's size wasn't varied for this case."], "doubts": ["Some of these results are doubtful; see the notes after them."], "reacting_bonds": {"site_and_mechanism": "at an OH bonded to three Al, with that group's own hydrogen, from a start that also touches an O atom bonded to three Al (as the search began, since a pair that it drew together doesn't meet on the path)", "bonds_to_form": ["H155–N180", "Ta169–O144"], "bonds_to_break": ["O144–H155"], "pairs_that_the_search_drew_together": ["Ta169–O127"], "bonds_free_to_break_or_stay": ["Ta169–N180"]}, "outcome": "Two saddles were found on the path.", "values": [{"quantity": "barrier", "definition": "The energy of saddle 2 less that of intermediate 1. It's the path's largest rise from a minimum to a later saddle.", "eV": {"r²SCAN+rVV10": 4.16, "HSE06-D3(BJ)": 4.09, "rev-vdW-DF2": 4.09, "RPBE": 6.35, "ωB97M-V": 4.04}, "agreement": "The slab's 4 methods with dispersion span 0.12 eV, or 3% of r²SCAN+rVV10's value.", "zero_point_term_to_add_eV": {"r²SCAN+rVV10": -0.07}}, {"quantity": "saddle's energy from the gas", "definition": "The energy of saddle 2 less that of the reactants apart. It's negative where the saddle lies below the gas's level.", "eV": {"r²SCAN+rVV10": 1.54, "HSE06-D3(BJ)": 1.35, "rev-vdW-DF2": 1.63, "RPBE": 4.81, "ωB97M-V": 1.31}, "agreement": "The slab's 4 methods with dispersion agree on the sign, and span 0.32 eV, or 21% of r²SCAN+rVV10's value. RPBE, without dispersion, has the same sign as r²SCAN+rVV10."}, {"quantity": "reverse barrier", "definition": "The energy of saddle 1 less that of intermediate 1. It's the largest such rise on the way back from the path's end.", "eV": {"r²SCAN+rVV10": 3.19, "HSE06-D3(BJ)": 3.18, "rev-vdW-DF2": 3.16, "RPBE": 4.39, "ωB97M-V": 3.22}, "agreement": "The slab's 4 methods with dispersion span 0.06 eV, or 2% of r²SCAN+rVV10's value.", "zero_point_term_to_add_eV": {"r²SCAN+rVV10": -0.17}}, {"quantity": "adsorption energy", "definition": "The energy of the adsorbed complex less that of the reactants apart. It's negative where the gas binds, before it reacts. Only places near the reacting sites were searched.", "eV": {"r²SCAN+rVV10": -0.55, "HSE06-D3(BJ)": -0.63, "rev-vdW-DF2": -0.46, "RPBE": 0.44, "ωB97M-V": -0.63}, "agreement": "The slab's 4 methods with dispersion agree on the sign, and span 0.17 eV, or 31% of r²SCAN+rVV10's value. RPBE, without dispersion, has the opposite sign to r²SCAN+rVV10."}, {"quantity": "reaction energy, with further reactions", "definition": "The energy of the products apart less that of the reactants apart. It's negative where the step releases energy. The surface after was relaxed from this path's end, and may not be in its lowest form. It isn't that of the equation as written, since other bonds have changed too (in the surface after the step, Al153–N198, H156–N198 and Cl165–Ta169 formed, and Ta169–N198 parted).", "eV": {"r²SCAN+rVV10": -0.25, "HSE06-D3(BJ)": -0.44, "rev-vdW-DF2": -0.2, "RPBE": 1.38, "ωB97M-V": -0.47}, "agreement": "The slab's 4 methods with dispersion agree on the sign, and span 0.27 eV, or 108% of r²SCAN+rVV10's value. RPBE, without dispersion, has the opposite sign to r²SCAN+rVV10."}, {"quantity": "reaction energy to the lowest product found", "definition": "The same equation's energy, to the lowest product of a separate search over sites and conformers, which a learned potential proposed and DFT relaxed. No path to that product was calculated. This case's series take this value. Its route or site, before it relaxed: at an O atom bonded to three Al, with the proton of a neighbour, an OH bonded to three Al. In it O137 is bonded to Al154 and Ta169; O143 is bonded to Al148, Al154, Al121 and Al119; Ta169 is bonded to N198, O137, N207, N189 and N180.", "eV": {"r²SCAN+rVV10": 0.49, "HSE06-D3(BJ)": 0.26, "rev-vdW-DF2": 0.53, "RPBE": 1.5, "ωB97M-V": 0.31}, "agreement": "The slab's 4 methods with dispersion agree on the sign, and span 0.27 eV, or 55% of r²SCAN+rVV10's value. RPBE, without dispersion, has the same sign as r²SCAN+rVV10."}, {"quantity": "reaction energy before anything leaves, with further reactions", "definition": "The energy of the path's end less that of the reactants apart. It isn't that of the equation as written, since other bonds have changed too (in the path's end, Al153–N198, H156–N198 and Cl165–Ta169 formed, and Ta169–N198 parted).", "eV": {"r²SCAN+rVV10": -0.79, "HSE06-D3(BJ)": -0.99, "rev-vdW-DF2": -0.71, "RPBE": 1.49, "ωB97M-V": -1.05}, "agreement": "The slab's 4 methods with dispersion agree on the sign, and span 0.34 eV, or 43% of r²SCAN+rVV10's value. RPBE, without dispersion, has the opposite sign to r²SCAN+rVV10."}, {"quantity": "desorption energy of what leaves, with further reactions", "definition": "The energy of the products apart less that of the path's end. It includes the surface's relaxation afterwards, and no barrier to it was searched for. It isn't that of the equation as written, since other bonds have changed too (in the surface after the step, Al153–N198, H156–N198 and Cl165–Ta169 formed, and Ta169–N198 parted; in the path's end, Al153–N198, H156–N198 and Cl165–Ta169 formed, and Ta169–N198 parted).", "eV": {"r²SCAN+rVV10": 0.55, "HSE06-D3(BJ)": 0.54, "rev-vdW-DF2": 0.52, "RPBE": -0.11, "ωB97M-V": 0.58}, "agreement": "The slab's 4 methods with dispersion agree on the sign, and span 0.06 eV, or 11% of r²SCAN+rVV10's value. RPBE, without dispersion, has the opposite sign to r²SCAN+rVV10."}], "rate_constants": {"about": "log₁₀ of rates in s⁻¹ over one saddle at one site, by harmonic transition-state theory. Each takes its method's energies, and r²SCAN+rVV10's quantum vibrations of the atoms that the zero-point terms cover, with those under 50 cm⁻¹ raised to that. The spread is that of the methods with dispersion. It isn't the whole error, since tunnelling, other paths, anharmonic motion and the other atoms' entropy are left out. None is given where a barrier is too low for the theory, or from a molecule that the method binds by under 3kT. They haven't been checked against measurements, and aren't rates of growth or etching.", "tables": [{"of": "Backwards from intermediate 1 over saddle 1. The molecule can desorb instead, so this doesn't rank gases by how readily they react.", "rates": [{"celsius": 100, "log10_per_second": {"r²SCAN+rVV10": -27.9, "HSE06-D3(BJ)": -27.8, "rev-vdW-DF2": -27.6, "RPBE": -44.2, "ωB97M-V": -28.3}, "spread_in_decades": 0.7}, {"celsius": 200, "log10_per_second": {"r²SCAN+rVV10": -19.2, "HSE06-D3(BJ)": -19.1, "rev-vdW-DF2": -18.9, "RPBE": -32.1, "ωB97M-V": -19.5}, "spread_in_decades": 0.6}, {"celsius": 300, "log10_per_second": {"r²SCAN+rVV10": -13.6, "HSE06-D3(BJ)": -13.5, "rev-vdW-DF2": -13.3, "RPBE": -24.1, "ωB97M-V": -13.8}, "spread_in_decades": 0.5}, {"celsius": 400, "log10_per_second": {"r²SCAN+rVV10": -9.6, "HSE06-D3(BJ)": -9.5, "rev-vdW-DF2": -9.4, "RPBE": -18.6, "ωB97M-V": -9.8}, "spread_in_decades": 0.4}]}]}, "notes": ["Where two minima follow each other on the path, the saddle between them wasn't located. They can differ in conformation or in bonding."], "states": {"about": "All of these are r²SCAN+rVV10's, unless a key names another method. An atom's number is its place in the cell, and a bonded neighbour is any atom within about 1.3 times the sum of the covalent radii, which at a saddle can be a mere contact. Energies count from the surface before the step, with any arriving gas far away. An imaginary wavenumber is from DFT's curvature along a direction that the optimiser's model gave, so its size is a lower limit. Stiff vibrations are the harmonic ones above 1300 cm⁻¹, of the atoms around the reacting bonds alone. A slab's gap and edges are those of the whole thin slab at its k-points, surface states and underside included, so they aren't the material's own. Where a molecule has no bound empty level, its LUMO is a state of its box. The dipole is the whole cell's, and is positive where its positive end is on top.", "in_order": [{"state": "the surface before the step", "is": "a minimum", "lengths_Å": {"O144–H155": 0.97}, "stiff_vibrations_per_cm": [3626, 3628], "bonded_neighbours_Å": {"O127": "Al153 1.75, Al120 1.80, Al114 1.86", "O144": "H155 0.97, Al153 1.84, Al126 1.93, Al113 2.12", "H155": "O144 0.97"}, "bader_charges_e": {"O127": -1.72, "O144": -1.52, "H155": 0.62}, "gap_eV": {"r²SCAN+rVV10": 5.95, "HSE06-D3(BJ)": 6.88}, "band_edges_from_the_vacuum_eV": {"r²SCAN+rVV10": {"highest_filled": -8.77, "lowest_empty": -2.81}, "HSE06-D3(BJ)": {"highest_filled": -9.45, "lowest_empty": -2.58}}, "dipole_e_Å": -0.01}, {"state": "the arriving gas", "is": "a molecule of TaC₁₀H₃₀N₅", "lengths_Å": {"Ta169–N180": 2.04}, "stiff_vibrations_per_cm": [2874, 2875], "bonded_neighbours_Å": {"Ta169": "N198 1.98, N207 2.03, N171 2.03, N180 2.04, N189 2.04", "N180": "C181 1.45, C179 1.45, Ta169 2.04"}, "bader_charges_e": {"Ta169": 2.64, "N180": -1.21}, "homo_lumo_gap_eV": {"r²SCAN+rVV10": 3.62, "HSE06-D3(BJ)": 4.46}}, {"state": "the adsorbed complex", "is": "a minimum off the path, the lowest that was found with the gas whole, which may lie at another site", "energy_eV": -0.55, "lengths_Å": {"Ta169–N180": 2.04, "H177–Cl167": 2.91, "H201–Cl164": 2.94}, "stiff_vibrations_per_cm": [2853, 2861, 3634, 3636], "bonded_neighbours_Å": {"Cl164": "Al152 2.09", "Cl167": "Al150 2.09", "Ta169": "N207 1.98, N198 2.04, N171 2.04, N180 2.04, N189 2.04", "H177": "C172 1.10", "N180": "C181 1.44, C179 1.45, Ta169 2.04", "H201": "C197 1.10"}, "bader_charges_e": {"Cl164": -0.82, "Cl167": -0.82, "Ta169": 2.65, "H177": -0.03, "N180": -1.21, "H201": -0.03, "sum over the atoms from the gas": 0.01}, "gap_eV": {"r²SCAN+rVV10": 1.8, "HSE06-D3(BJ)": 2.63}, "dipole_e_Å": 0.17}, {"state": "the path's start", "is": "a minimum", "energy_eV": -0.39, "lengths_Å": {"H155–N180": 4.38, "Ta169–O144": 6.77, "O144–H155": 0.97, "Ta169–O127": 7.14, "Ta169–N180": 2.08}}, {"state": "saddle 1", "is": "a saddle", "energy_eV": 0.57, "lengths_Å": {"H155–N180": 1.72, "Ta169–O144": 5.02, "O144–H155": 1.06, "Ta169–O127": 6.24, "Ta169–N180": 2.33}, "angles_deg": {"O144–H155–N180": 168, "Ta169–N180–H155": 162, "H155–O144–Ta169": 15, "N180–Ta169–O144": 11}, "imaginary_wavenumber_per_cm": 235, "stiff_vibrations_per_cm": [1305, 2191, 2910, 2913, 2970], "bonded_neighbours_Å": {"O127": "Al153 1.74, Al120 1.78, Al114 1.85", "O144": "H155 1.06, Al153 1.80, Al126 1.92", "H155": "O144 1.06", "Ta169": "N198 1.96, N171 1.96, N207 1.97, N189 2.06, N180 2.33", "N180": "C181 1.46, C179 1.47, Ta169 2.33"}, "bader_charges_e": {"O127": -1.72, "O144": -1.56, "H155": 0.59, "Ta169": 2.62, "N180": -1.21}, "gap_eV": {"r²SCAN+rVV10": 3.13, "HSE06-D3(BJ)": 3.95}, "dipole_e_Å": 1.1, "other_bonds_since_the_reactants": "Al113–O144 parted"}, {"state": "intermediate 1", "is": "a minimum", "energy_eV": -2.62, "lengths_Å": {"H155–N180": 1.02, "Ta169–O144": 7.11, "O144–H155": 4.44, "Ta169–O127": 7.27, "Ta169–N180": 2.35}, "stiff_vibrations_per_cm": [1304, 1435, 2936, 2945, 3378, 3613], "bonded_neighbours_Å": {"O127": "Al153 1.76, Al120 1.80, Al114 1.86", "O144": "Al153 1.73, Al126 1.80, Al113 1.88", "H155": "N180 1.02", "Ta169": "N198 1.95, N171 1.96, N207 1.97, N189 2.03, N180 2.35", "N180": "H155 1.02, C181 1.48, C179 1.48, Ta169 2.35"}, "bader_charges_e": {"O127": -1.72, "O144": -1.72, "H155": 0.4, "Ta169": 2.61, "N180": -1.13}, "gap_eV": {"r²SCAN+rVV10": 3.16, "HSE06-D3(BJ)": 4.09}, "dipole_e_Å": 2.46}, {"state": "intermediate 2", "is": "a minimum", "energy_eV": -1.9, "lengths_Å": {"H155–N180": 1.02, "Ta169–O144": 4.56, "O144–H155": 5.7, "Ta169–O127": 4.94, "Ta169–N180": 4.32}, "other_bonds_since_the_reactants": "Al153–N198 and Cl165–Ta169 formed, and Al153–Cl165 parted"}, {"state": "saddle 2", "is": "a saddle", "energy_eV": 1.54, "lengths_Å": {"H155–N180": 1.01, "Ta169–O144": 2.24, "O144–H155": 5.51, "Ta169–O127": 4.51, "Ta169–N180": 5.04}, "angles_deg": {"O144–H155–N180": 135, "Ta169–N180–H155": 58, "H155–O144–Ta169": 54, "N180–Ta169–O144": 113}, "imaginary_wavenumber_per_cm": 112, "stiff_vibrations_per_cm": [1344, 1485, 2907, 2947, 3026, 3497], "bonded_neighbours_Å": {"O127": "Al153 1.75, Al120 1.79, Al114 1.88", "O144": "Al153 1.76, Al126 2.02, Ta169 2.24", "H155": "N180 1.01", "Ta169": "N207 1.93, N171 1.96, N189 2.00, O144 2.24, Cl165 2.56", "N180": "H155 1.01, C179 1.45, C181 1.45"}, "bader_charges_e": {"O127": -1.71, "O144": -1.6, "H155": 0.37, "Ta169": 2.55, "N180": -1.05}, "gap_eV": {"r²SCAN+rVV10": 2.54, "HSE06-D3(BJ)": 3.58}, "dipole_e_Å": 1.43, "other_bonds_since_the_reactants": "Al151–Cl165, Al153–N198 and Cl165–Ta169 formed, and Al113–O144, Al153–Cl165 and Ta169–N198 parted"}, {"state": "the path's end", "is": "a minimum", "energy_eV": -0.79, "lengths_Å": {"H155–N180": 1.01, "Ta169–O144": 1.89, "O144–H155": 5.45, "Ta169–O127": 4.9, "Ta169–N180": 4.8}, "stiff_vibrations_per_cm": [1406, 1474, 2948, 3021, 3489, 3504], "bonded_neighbours_Å": {"O127": "Al153 1.78, Al120 1.79, Al114 1.93", "O144": "Al153 1.75, Ta169 1.89", "H155": "N180 1.01", "Ta169": "O144 1.89, N207 1.94, N171 1.98, N189 1.99, Cl165 2.63", "N180": "H155 1.01, C179 1.45, C181 1.45"}, "bader_charges_e": {"O127": -1.72, "O144": -1.42, "H155": 0.37, "Ta169": 2.67, "N180": -1.05}, "gap_eV": {"r²SCAN+rVV10": 3.0, "HSE06-D3(BJ)": 4.06}, "dipole_e_Å": 1.51, "other_bonds_since_the_reactants": "Al151–Cl165, Al153–N198, H156–N198 and Cl165–Ta169 formed, and Al113–O144, Al126–O144, O142–H156, Al153–Cl165 and Ta169–N198 parted"}, {"state": "the surface after the step", "is": "a minimum", "lengths_Å": {"Ta169–O144": 1.89, "Ta169–O127": 4.9}, "stiff_vibrations_per_cm": [1407, 2946, 3024, 3483], "bonded_neighbours_Å": {"O127": "Al153 1.77, Al120 1.79, Al114 1.93", "O144": "Al153 1.75, Ta169 1.89", "Ta169": "O144 1.89, N207 1.95, N171 1.97, N189 1.99, Cl165 2.61"}, "bader_charges_e": {"O127": -1.72, "O144": -1.41, "Ta169": 2.67}, "gap_eV": {"r²SCAN+rVV10": 3.36, "HSE06-D3(BJ)": 4.31}, "band_edges_from_the_vacuum_eV": {"r²SCAN+rVV10": {"highest_filled": -5.13, "lowest_empty": -1.77}, "HSE06-D3(BJ)": {"highest_filled": -5.74, "lowest_empty": -1.43}}, "dipole_e_Å": 1.64, "other_bonds_since_the_reactants": "Al151–Cl165, Al153–N198, H156–N198 and Cl165–Ta169 formed, and Al113–O144, Al126–O144, O142–H156, Al153–Cl165 and Ta169–N198 parted"}, {"state": "the leaving gas", "is": "a molecule of C₂H₇N", "lengths_Å": {"H155–N180": 1.01}, "stiff_vibrations_per_cm": [1477, 3517], "bonded_neighbours_Å": {"H155": "N180 1.01", "N180": "H155 1.01, C179 1.45, C181 1.45"}, "bader_charges_e": {"H155": 0.34, "N180": -1.03}, "homo_lumo_gap_eV": {"r²SCAN+rVV10": 5.15, "HSE06-D3(BJ)": 5.61}}]}, "structures": {"about": "Positions in Å of the reacting groups and the atoms that hold them, with the vacuum along +z. The slab is periodic in its plane, so two bonded atoms may be printed a cell apart. The minima and saddles are r²SCAN+rVV10's.", "the path's start": "Al113 -1.84 2.08 14.00; Al114 1.76 5.18 14.01; Al120 -0.85 4.58 14.32; Al126 0.06 -0.08 14.36; O127 0.69 4.16 15.13; O144 -0.27 1.51 15.44; Al153 1.10 2.66 15.90; H155 -0.86 1.43 16.21; H156 2.80 4.40 16.21; Cl165 1.61 3.11 17.88; Ta169 0.95 2.39 22.04; C170 2.62 -0.09 22.67; N171 2.35 1.00 21.76; C172 3.22 1.01 20.61; H173 3.66 -0.07 23.03; H174 1.96 -0.04 23.54; H175 2.47 -1.06 22.18; H176 3.01 1.87 19.97; H177 3.09 0.10 20.00; H178 4.28 1.06 20.90; C179 -1.07 2.13 19.54; N180 -0.22 1.55 20.54; C181 -0.40 0.11 20.53; H182 -0.89 3.20 19.44; H183 -2.14 1.97 19.75; H184 -0.89 1.66 18.54; H185 -1.45 -0.18 20.73; H186 0.23 -0.37 21.29; H187 -0.14 -0.32 19.55; C188 1.87 4.50 24.05; N189 2.28 3.31 23.32; C190 3.63 2.98 23.69; H191 0.85 4.79 23.78; H192 2.53 5.35 23.85; H193 1.89 4.33 25.14; H194 4.31 3.84 23.56; H195 4.01 2.15 23.09; H196 3.71 2.69 24.76; C197 -0.72 4.84 21.30; N198 0.57 4.19 21.24; C199 1.61 5.07 20.75; H200 -1.49 4.16 21.66; H201 -1.04 5.22 20.31; H202 -0.69 5.71 21.98; H203 1.70 5.97 21.38; H204 2.58 4.56 20.76; H205 1.41 5.40 19.73; C206 -1.75 1.63 23.28; N207 -0.33 1.90 23.48; C208 0.01 1.78 24.89; H209 -2.02 1.72 22.23; H210 -2.00 0.61 23.62; H211 -2.36 2.33 23.86; H212 -0.58 2.49 25.49; H213 -0.23 0.77 25.25; H214 1.06 1.97 25.05", "saddle 1": "Al113 -1.88 2.08 14.00; Al114 1.76 5.17 14.01; Al120 -0.85 4.56 14.32; Al126 0.08 -0.05 14.49; O127 0.69 4.13 15.10; O144 -0.11 1.40 15.73; Al153 1.14 2.67 15.94; H155 -0.14 1.16 16.76; H156 2.80 4.41 16.20; Cl165 1.84 3.61 17.75; Ta169 0.20 1.51 20.74; C170 2.09 -0.84 21.26; N171 1.79 0.38 20.53; C172 2.87 0.76 19.63; H173 3.10 -0.79 21.69; H174 1.38 -0.96 22.08; H175 2.04 -1.72 20.61; H176 2.64 1.69 19.11; H177 3.05 -0.01 18.88; H178 3.81 0.90 20.19; C179 -1.47 1.92 18.26; N180 -0.25 1.14 18.48; C181 -0.47 -0.30 18.48; H182 -1.21 2.98 18.22; H183 -2.25 1.78 19.02; H184 -1.97 1.70 17.31; H185 -1.29 -0.63 19.12; H186 0.45 -0.80 18.81; H187 -0.67 -0.72 17.48; C188 -0.28 1.65 23.83; N189 0.66 1.48 22.74; C190 2.01 1.55 23.29; H191 -1.31 1.60 23.48; H192 -0.14 2.62 24.34; H193 -0.14 0.87 24.60; H194 2.18 2.50 23.80; H195 2.76 1.45 22.50; H196 2.18 0.75 24.03; C197 -0.64 4.43 20.34; N198 0.41 3.45 20.53; C199 1.65 4.08 20.94; H200 -1.60 3.95 20.12; H201 -0.41 5.09 19.50; H202 -0.77 5.05 21.24; H203 1.56 4.53 21.93; H204 2.47 3.35 20.97; H205 1.94 4.86 20.22; C206 -2.82 1.47 21.35; N207 -1.56 0.76 21.21; C208 -1.66 -0.61 21.68; H209 -2.71 2.53 21.11; H210 -3.58 1.04 20.68; H211 -3.19 1.39 22.38; H212 -1.88 -0.64 22.75; H213 -2.46 -1.14 21.15; H214 -0.73 -1.16 21.50", "saddle 2": "Al113 -1.93 2.08 13.92; Al114 1.76 5.17 14.03; Al120 -0.84 4.54 14.33; Al126 0.15 -0.02 14.72; O127 0.69 4.11 15.14; O144 0.21 1.26 16.28; Al153 1.22 2.66 15.98; H155 -4.12 0.86 19.68; H156 2.76 4.33 16.16; Cl165 -2.17 1.03 17.86; Ta169 0.30 1.15 18.52; C170 0.46 -1.13 20.58; N171 0.03 -0.64 19.28; C172 -0.83 -1.66 18.71; H173 1.03 -2.06 20.46; H174 1.07 -0.41 21.11; H175 -0.42 -1.36 21.19; H176 -0.94 -1.55 17.63; H177 -1.82 -1.64 19.17; H178 -0.39 -2.64 18.89; C179 -4.96 2.11 21.04; N180 -4.24 0.90 20.69; C181 -4.95 -0.30 21.12; H182 -4.48 2.98 20.59; H183 -4.95 2.24 22.13; H184 -6.02 2.11 20.72; H185 -4.99 -0.32 22.21; H186 -4.43 -1.18 20.77; H187 -5.99 -0.34 20.74; C188 2.30 1.86 20.81; N189 1.98 1.13 19.60; C190 3.01 0.14 19.34; H191 1.65 2.72 20.94; H192 3.35 2.20 20.80; H193 2.21 1.22 21.70; H194 4.00 0.60 19.36; H195 2.87 -0.33 18.37; H196 3.00 -0.67 20.08; C197 1.55 4.57 18.20; N198 1.93 3.33 17.54; C199 3.28 2.91 17.92; H200 0.59 4.91 17.84; H201 2.28 5.37 18.03; H202 1.48 4.43 19.29; H203 3.44 3.00 18.99; H204 3.45 1.88 17.64; H205 4.06 3.51 17.45; C206 -1.18 3.51 19.41; N207 -0.48 2.32 19.84; C208 -0.87 1.96 21.20; H209 -1.06 3.68 18.34; H210 -2.25 3.38 19.59; H211 -0.83 4.39 19.95; H212 -0.77 2.83 21.86; H213 -1.91 1.62 21.20; H214 -0.24 1.16 21.59", "the path's end": "Al113 -1.92 2.10 13.92; Al114 1.85 5.16 14.15; Al120 -0.77 4.53 14.40; Al126 0.08 -0.19 14.28; O127 0.71 4.13 15.32; O144 0.90 1.91 17.62; Al153 1.54 2.99 16.40; H155 -4.26 1.94 19.39; H156 2.75 4.96 17.27; Cl165 -1.84 1.10 17.75; Ta169 0.28 1.30 19.30; C170 0.38 -1.09 21.17; N171 0.04 -0.58 19.84; C172 -0.49 -1.68 19.05; H173 1.09 -1.91 21.09; H174 0.81 -0.31 21.79; H175 -0.52 -1.47 21.67; H176 -0.59 -1.40 18.00; H177 -1.49 -1.96 19.40; H178 0.16 -2.55 19.12; C179 -5.50 2.71 20.81; N180 -4.36 1.91 20.40; C181 -4.46 0.53 20.83; H182 -5.43 3.70 20.37; H183 -5.49 2.81 21.90; H184 -6.47 2.27 20.52; H185 -4.43 0.49 21.93; H186 -3.61 -0.04 20.44; H187 -5.38 0.02 20.49; C188 2.04 2.39 21.64; N189 1.87 1.54 20.48; C190 3.03 0.68 20.31; H191 1.21 3.08 21.75; H192 2.97 2.97 21.55; H193 2.13 1.79 22.56; H194 3.96 1.27 20.32; H195 2.99 0.13 19.37; H196 3.10 -0.06 21.13; C197 1.63 4.62 18.89; N198 2.43 4.13 17.76; C199 3.61 3.39 18.24; H200 0.71 5.07 18.53; H201 2.20 5.38 19.43; H202 1.42 3.80 19.57; H203 4.09 3.90 19.08; H204 3.29 2.40 18.55; H205 4.34 3.29 17.44; C206 -1.33 3.74 20.06; N207 -0.81 2.44 20.43; C208 -1.29 2.05 21.75; H209 -1.16 3.94 19.00; H210 -2.41 3.76 20.23; H211 -0.86 4.54 20.65; H212 -0.97 2.78 22.50; H213 -2.38 2.01 21.73; H214 -0.89 1.07 22.04"}, "notes_on_the_results": {"doubts": ["Intermediate 2 lies 0.72 eV above intermediate 1. No path up to it was converged, so a higher saddle may lie there.", "By the path's end, Al153–N198, H156–N198 and Cl165–Ta169 formed, and O142–H156 and Ta169–N198 parted too. The equation doesn't show that, and the energies include it.", "The barrier counts from intermediate 1, in which a bond has already changed, and which lies 2.07 eV below the whole adsorbed gas."]}, "run_times": ["search for the step's paths with the learned potential PET-MAD and D3(BJ) (214 atoms): 13,717 s on 16 vCPUs (AMD EPYC).", "first guesses at the step's saddles with the learned potential PET-MAD and D3(BJ) (214 atoms): 1,040 s on 16 vCPUs (Intel Xeon).", "searches for saddles and their ends with a learned potential, and not DFT, 3 runs (214 atoms): 40 to 822 s each on one shared H100.", "turning groups about their bonds, with no energies: 6 s on 4 vCPUs (AMD EPYC).", "relaxations with a learned potential, and not DFT, 2 runs (204 to 214 atoms): 56 to 72 s each on one shared H100.", "checks of the proposed structures with the learned potential PET-MAD and D3(BJ), 2 runs (214 atoms): 101 to 1,119 s each on 8 vCPUs (AMD EPYC).", "r²SCAN+rVV10 relaxation in our DFT code, with the learned potential PET-MAD choosing the steps, 8 runs (168 to 214 atoms): 70 to 448 s each on 16 vCPUs (AMD EPYC, Intel Xeon).", "r²SCAN+rVV10 single point in our DFT code, with a search for lower electronic states, 14 runs (168 to 214 atoms): 114 to 377 s each on 16 vCPUs (AMD EPYC, AMD EPYC 9755, Intel Xeon, Intel Xeon 6975P-C).", "r²SCAN+rVV10 relaxation of a molecule in our DFT code, with the learned potential PET-MAD choosing the steps (46 atoms): 52 s on 16 vCPUs (AMD EPYC).", "r²SCAN+rVV10 single point of a molecule in our DFT code, with a search for lower electronic states (46 atoms): 48 s on 16 vCPUs (AMD EPYC).", "r²SCAN+rVV10 search for saddles and their ends in our DFT code, with the learned potential PET-MAD choosing the steps (214 atoms): 4,526 s on 16 vCPUs (Intel Xeon).", "search for the lowest product with the learned potential PET-MAD and D3(BJ) (214 atoms): 1,611 s on 16 vCPUs (AMD EPYC).", "relaxations with the learned potential PET-MAD and D3(BJ) (204 atoms): 532 s on 16 vCPUs (AMD EPYC).", "r²SCAN+rVV10 relaxation of a molecule in our DFT code, with the learned potential PET-MAD choosing the steps, 2 runs (10 atoms): 21 to 48 s each on 8 vCPUs (AMD EPYC, Intel Xeon).", "r²SCAN+rVV10 single point of a molecule in our DFT code, with a search for lower electronic states, 2 runs (10 atoms): 19 to 29 s each on 8 vCPUs (AMD EPYC, Intel Xeon).", "rev-vdW-DF2 single point in our DFT code, with a search for lower electronic states, 2 runs (168 to 204 atoms): 129 to 137 s each on 16 vCPUs (Intel Xeon).", "RPBE single point in our DFT code, with a search for lower electronic states, 2 runs (168 to 204 atoms): 37 to 73 s each on 16 vCPUs (AMD EPYC).", "HSE06-D3(BJ) single point in our DFT code, with a search for lower electronic states, 2 runs (168 to 204 atoms): 19 to 20 s each on one H100.", "ωB97M-V single point in our DFT code, with a search for lower electronic states, 2 runs (168 to 204 atoms): 34 to 48 s each on one H100.", "rev-vdW-DF2 single point of a molecule in our DFT code, with a search for lower electronic states (46 atoms): 31 s on 16 vCPUs (AMD EPYC).", "RPBE single point of a molecule in our DFT code, with a search for lower electronic states (46 atoms): 21 s on 16 vCPUs (AMD EPYC).", "HSE06-D3(BJ) single point of a molecule in our DFT code, with a search for lower electronic states (46 atoms): 11 s on one H200.", "ωB97M-V single point of a molecule in our DFT code, with a search for lower electronic states (46 atoms): 20 s on one H200.", "rev-vdW-DF2 single point of a molecule in our DFT code, with a search for lower electronic states (10 atoms): 15 s on 8 vCPUs (AMD EPYC).", "RPBE single point of a molecule in our DFT code, with a search for lower electronic states (10 atoms): 8 s on 8 vCPUs (AMD EPYC).", "HSE06-D3(BJ) single point of a molecule in our DFT code, with a search for lower electronic states (10 atoms): 19 s on 8 vCPUs (AMD EPYC).", "ωB97M-V single point of a molecule in our DFT code, with a search for lower electronic states (10 atoms): 45 s on 8 vCPUs (AMD EPYC).", "rev-vdW-DF2 single points on 6 structures in our DFT code, with a search for lower electronic states (214 atoms): 777 s on 16 vCPUs (Intel Xeon 6975P-C).", "RPBE single points on 6 structures in our DFT code, with a search for lower electronic states (214 atoms): 349 s on 16 vCPUs (AMD EPYC).", "HSE06-D3(BJ) single points on 6 structures in our DFT code, with a search for lower electronic states (214 atoms): 111 s on one H100.", "ωB97M-V single points on 6 structures in our DFT code, with a search for lower electronic states (214 atoms): 232 s on one H100.", "r²SCAN+rVV10 force constants by finite differences in our DFT code, 8 runs (46 to 214 atoms): 897 to 2,517 s each on 16 vCPUs (AMD EPYC, AMD EPYC 9755, Intel Xeon).", "r²SCAN+rVV10 force constants by finite differences in our DFT code (10 atoms): 69 s on 8 vCPUs (AMD EPYC)."]}